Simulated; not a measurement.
{"formula": "CdCN3H6Br3", "space_group": "C2/c", "property": "band gap", "method": {"name": "HSE06, without phonons or spin–orbit coupling, but for the values that name the coupling", "program": "dft", "known_error": "In our tests on ten ionic halides to which it gave 4 to 6 eV, HSE06 was 1.1 to 2.6 eV narrower than the measured band gap."}, "notes": ["HSE06's band edges were sought on its k-mesh, at points where the ground state's bands lie at or near their edges, and where its own levels pointed to a narrower gap. So a place that symmetry doesn't fix is usually taken from those bands, and is only rough.", "Coordinates of k are in the reciprocal axes of the conventional cell."], "structure": {"cell": {"a": 7.485, "b": 16.023, "c": 7.387, "beta": 109.73}, "sites": [["Cd", "4e", 0, 0.0493, 0.25], ["C", "4e", 0, 0.6855, 0.25], ["N", "4e", 0, 0.7685, 0.25], ["N", "8f", 0.0191, 0.3561, 0.9109], ["H", "8f", 0.0074, 0.1997, 0.8701], ["H", "8f", 0.0243, 0.3254, 0.0321], ["H", "8f", 0.0347, 0.4187, 0.9151], ["Br", "4e", 0, 0.2108, 0.25], ["Br", "8f", 0.2376, 0.0449, 0.6461]], "relaxed_in": "r²SCAN+rVV10", "starting_structure": "a calculated one from the Materials Project"}, "values": {"band_gap_eV": 4.48, "gap_type": "indirect", "valence_top_at": "near k = (0.22, 0.86, 0.39)", "conduction_bottom_at": "Γ", "least_direct_gap_eV": 4.55, "least_direct_gap_at": "Γ", "band_gap_with_spin_orbit_eV": 4.45}, "ground_state": {"method": "r²SCAN+rVV10", "program": "dft", "energy_above_hull_meV_per_atom": 20, "band_gap_eV": 3.8, "magnetic_order": "none"}, "notes_on_the_results": {"notes": ["The gap with spin–orbit coupling is HSE06's, less the 0.03 eV that the coupling takes from the gap in r²SCAN on this structure.", "In r²SCAN the coupling makes the gap direct."]}, "run_times": {"this_property": ["HSE06 single point with band energies (28 atoms, 20 k-points, bands at 4 k-points): 31 s on 16 vCPUs (AMD EPYC).", "r²SCAN single point (28 atoms, 3×3×3 k-mesh): 15 s on 4 vCPUs (AMD EPYC).", "r²SCAN single point (28 atoms, 108 k-points): 10 s on 16 vCPUs (AMD EPYC).", "r²SCAN single point with band energies, 3 runs (28 atoms, 3×3×3 k-mesh): from 8 s (bands at 15 k-points) to 13 s (bands at 81 k-points) on 16 vCPUs (AMD EPYC), summing to 30 s.", "r²SCAN+SOC single point with band energies (28 atoms, 3×3×3 k-mesh, with a search for the band edges over many further k-points): 13 s on 16 vCPUs (AMD EPYC).", "Together these used 23 vCPU-minutes.", "Of these, the runs added for a study of the band edges with spin–orbit coupling (methods run: r²SCAN, r²SCAN+SOC) used 15 vCPU-minutes.", "A calculation may also rest on runs that weren't added for it."]}}